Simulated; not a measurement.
{"formula": "Ti3W(PO4)6", "space_group": "R3", "property": "point defect", "of": {"defect": "Cl on O's site", "site": ["O", "9b", 0.1809, 0.7215, 0.8319]}, "method": {"name": "r²SCAN supercell at one k-point, searched from several starting structures in PBEsol, relaxed in VASP, given its energies by single points in our DFT code, corrected for its size, and set against HSE06's band edges", "program": "VASP 6.6.1 for the supercells' structures, with our DFT code for their energies, our DFT code for the band edges and the permittivity, and pydefect 0.10.1 for the correction", "known_error": "Twenty donors' levels were 0.15 eV from measured ones on average, but the seven deeper than 0.1 eV were 0.4 off and the worst 1.4; formation energies were 0.5 eV off for Schottky and Frenkel pairs, nearly all in halides, and a like calculation of neutral oxygen vacancies was 0.8 eV off. All those tests but the oxygen vacancies' had VASP's energies for the supercells, and not our DFT code's. The cells weren't relaxed again in our DFT code, which would usually change the energies only slightly. A capture's relaxation and emission peak are more sensitive to that."}, "notes": ["Only the nearest neighbours are listed, so longer bonds may be left out. In such a compound of Ti and W, HSE06's gap may be too wide as well as too narrow, and the levels' depths err with it. The edges' error also passes into the formation energies of charged states, and of those with a shallow or localised carrier.", "The remaining notes are on the crystal's structure and ground state.", "The gap in r²SCAN is typically 20 to 30% too narrow, by our tests."], "caution": "Some of these results are doubtful; see the notes after them.", "structure": {"cell": {"a": 8.517, "c": 21.923}, "sites": [["Ti", "3a", 0, 0, 0], ["Ti", "3a", 0, 0, 0.2187], ["Ti", "3a", 0, 0, 0.5019], ["W", "3a", 0, 0, 0.7184], ["P", "9b", 0.0005, 0.7229, 0.1106], ["P", "9b", 0.0009, 0.2849, 0.6078], ["O", "9b", 0.0159, 0.8235, 0.0522], ["O", "9b", 0.0147, 0.8263, 0.7671], ["O", "9b", 0.0477, 0.2029, 0.5546], ["O", "9b", 0.0569, 0.2095, 0.267], ["O", "9b", 0.1528, 0.4776, 0.6178], ["O", "9b", 0.1607, 0.478, 0.3336], ["O", "9b", 0.1711, 0.7119, 0.1207], ["O", "9b", 0.1809, 0.7215, 0.8319]], "relaxed_in": "r²SCAN", "starting_structure": "a calculated one from the Materials Project"}, "values": {"host_band_gap_eV": 3.93, "stable_charges": [1, 0], "further_charges_may_be_stable": true, "transition_levels": [{"charges": "+1/0", "above_valence_band_eV": 2.92, "below_conduction_band_eV": 1.01, "kind": "electron localised at the defect"}], "formation_energy_with_fermi_level_at_valence_band_top_eV": {"+1": -1.16, "0": 1.76}, "formation_energy_with_fermi_level_in_mid_gap_eV": 0.8, "growth_for_these_energies": {"favours_the_defect": "most", "chemical_potentials_from_elements_at_0_K_eV": {"Cl": -1.2, "O": -1.98}, "in_equilibrium_with": ["Cl₂ gas at 1000 K and 1 bar", "solid WO₃ from the Materials Project", "solid TiP₂O₇ (structure by analogy)", "solid Ti₂O(PO₄)₂ (structure by analogy)", "solid W₇O₁₇(PO₄)₂ from the Materials Project"]}, "unpaired_electrons": {"+1": 0, "0": 1}, "capture_of_a_carrier": {"charge_before": 0, "captures": "hole", "zero_phonon_line_eV": 2.92, "relaxation_energy_eV": 0.81, "mean_phonon_energy_meV": 114, "huang_rhys_factor": 7.1, "classical_barrier_to_nonradiative_capture_eV": 1.37, "emission_peak_if_radiative_eV": 2.11, "emission_width_at_300_K_eV": 0.73}}, "ground_state": {"method": "r²SCAN", "program": "our DFT code", "energy_above_hull_meV_per_atom": 2, "magnetic_order": "none"}, "notes_on_the_results": {"notes": ["Charges from +1 to −1 were calculated, in a supercell of 102 atoms whose images lie 8.8 Å apart. There, at one mean-value k-point, away from Γ, VASP relaxed eleven defect structures with PBEsol, and then, with r²SCAN, the best at each charge that the defect held. A relaxation stops, often at its first step in the second functional, once it is predicted to gain under 4 meV more in the first or 8 meV in the second, and that gain is counted. One that runs out of steps may have up to 50 meV left. The size correction (after Kumagai and Oba) uses a static permittivity of 12.8 to 13.5 by axis. Of three sites it is on the one that is lowest at a charge of +1, by 0.01 and 0.15 eV in PBEsol. Its other charges were started only there, and on another site its levels may differ. Of the eight sites that O has, only three were calculated.", "Aligned by the mean electrostatic potential, HSE06's valence-band top lies 0.79 eV below r²SCAN's, and its conduction-band bottom 0.35 eV above r²SCAN's, whose gap is 2.79 eV with the supercell's settings. These values leave out spin–orbit coupling, which narrows the ground state's gap by 0.09 eV. Unless it is said below, a deep level stays put while those edges move, so its depth changes by that edge's shift.", "The formation energies and levels are from single points in our DFT code with r²SCAN, at the same k-point, on the structures that VASP relaxed: the perfect cell's and the defect's at a charge of +1, and also as the trapped electron distorts it. The elements' energies are our DFT code's too, as the chemical potentials are. The structures, the spins, the orbitals that decide which states count and the relaxation that follows a capture are VASP's. So are r²SCAN's own gap and band edges above, and the energy by which the perfect crystal traps a carrier, which therefore compares only roughly with the energies here.", "At the level (+1/0) the electron is localised on a single W (one with 6 O neighbours). Its energy is taken from the orbital that it fills, in the distorted cell with that orbital empty, since r²SCAN would spread it out, and moves with the conduction-band bottom from r²SCAN to HSE06. It isn't known whether the defect can turn negative, since no starting structure put a second electron into the first one's distortion.", "At a charge of +1, it has 1 P at 2.03 Å and 1 Ti at 2.64 Å, where O had 1 P at 1.51 Å and 1 Ti at 1.97 Å, and lies 0.7 Å off the site. At a charge of 0 the defect has the localised electron. 72% of its orbital is on one W, with 6% on one O nearby. The W's 6 bonds to O, of 1.86 to 1.93 Å, lengthen by between 0.00 and 0.07 Å.", "These energies put the crystal 2 meV per atom above its competing phases of other formulas, which is within the functional's error, so it is taken as level with them, which narrows the chemical potentials' range or fixes them.", "At a charge of 0 the defect can capture a hole from the valence-band top, which frees 2.92 eV. The atoms then move, by 1.3 amu^½ Å in mass-weighted distance, and give 0.81 eV to phonons, so the emission peaks at 2.11 eV. Of that relaxation, 0.29 eV is the correction for the cell's size, mostly for the ions' polarisation beyond it. The motion and its forces are only those within the cell. By the forces that set off that motion, the phonons' mean energy is 114 meV, and so the Huang–Rhys factor is 7.1. That makes the band 0.72 eV wide at half its height in the cold, and 0.73 eV at 300 K. The two states' parabolas cross 1.4 eV up, which is the classical barrier to capture without light. Any error in HSE06's gap passes into these energies. Stiff modes rule the phonons' mean energy, so the Huang–Rhys factor is a lower bound. The hole is taken from its band's edge, though by this method it first traps itself in this crystal, by 0.74 eV, which would lower the zero-phonon line by as much. In our tests in GaN, this method's emission peaks were 0.15 to 0.9 eV too low.", "At a charge of −1 the extra electrons spread widely from each of the search's usual starting structures that settled in PBEsol, whose conduction band lies too low. A DX centre isn't ruled out.", "By this method an electron also traps itself in the perfect crystal, by 0.80 eV, so no more than the rest of its depth binds it to the defect.", "Cl₂ and O₂ are taken as no richer than at 1000 K and 1 bar, and all else is at 0 K. With the Fermi level less than 1.16 eV above the valence-band top its energy is below zero, so it would form until it had pushed the Fermi level back. The supercell's shape and volume were held, and the strain around this Cl reaches its images, so the formation energies may be too high or too low."]}, "run_times": {"this_property": ["Our DFT code, r²SCAN single point (34 atoms, 3×3×3 k-mesh): 19 s on 4 vCPUs (AMD EPYC).", "Our DFT code, HSE06 single point with band energies (34 atoms, 3×3×3 k-mesh, bands at 3 k-points): 3.2 min on 16 vCPUs (AMD EPYC).", "Our DFT code, r²SCAN single point with band energies (34 atoms, 50 k-points, bands at 4 k-points): 11 s on 16 vCPUs (AMD EPYC).", "Our DFT code, r²SCAN DFPT Γ-point phonons, permittivity and Born charges with their ground state (34 atoms, 50 k-points, further k-points of its own for the field's response): 2.6 min on 16 vCPUs (AMD EPYC).", "pydefect, finite-size charge corrections, 14 runs: 1 to 5 s each on 4 vCPUs, summing to 33 s.", "Our DFT code, r²SCAN single point, 3 runs (102 atoms, 1 k-point): from 73 s to 88 s (charged cell) on 4 vCPUs (Intel Xeon), summing to 4.1 min.", "Our DFT code, r²SCAN single point with band energies (34 atoms, 50 k-points, bands at 13 k-points): 85 s on 4 vCPUs (Intel Xeon).", "Its runs, timed or not, include those on the perfect crystal, and any on an element, but not those behind its hull of competing phases."]}}